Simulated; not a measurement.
{"formula": "Fe3Se4S2", "space_group": "Pm", "property": "relaxed structure and formation energy", "method": {"name": "r²SCAN", "program": "dft", "known_error": "On compounds other than oxides and halides in our tests, it missed measured formation enthalpies by 0.06 eV per atom and volumes by 1.6% on average. Its competing phases and elements may have used any of our builds. Put on one zero, their energies agreed within 0.13 meV per atom in nine of ten, but about one magnetic run in fifty ended in another state."}, "notes": ["A learned potential took the relaxation's first steps, and DFT finished it. No distortion of lower symmetry was looked for, except any that an order of spins or orbitals brings, so the crystal may be unstable against one.", "The hull is built from a list of measured and predicted phases of these elements, in the same method. Most of those were relaxed by a learned potential and then loosely by DFT, which in a few left the potential's cell as it was.", "In our tests the cohesive energies of 22 transition metals missed by 0.4 eV per atom on average, and a compound carries its elements' errors in proportion.", "A label such as Fe1 counts that element's sites, in the structure's order.", "Our list of phases has no other structure of this formula, so none was compared.", "The relaxed crystal is itself among the listed phases, one from the Materials Project."], "values": {"formation_energy_eV_per_atom": -0.34, "energy_above_hull_meV_per_atom": 47, "cohesive_energy_eV_per_atom": 3.68, "band_gap_eV": 0.82, "gap_is_direct": false, "least_direct_gap_eV": 0.93, "density_g_per_cm3": 6.52, "volume_Å3_per_atom": 15.49, "magnetic_order": "none", "dimensions_of_bonding": 3, "is_polar": true, "nearest_neighbours_Å": {"Fe–S": 2.23, "Fe–Se": 2.32}, "neighbours": {"Fe1 and Fe3": "2 S at 2.29 to 2.30 Å and 4 Se at 2.32 to 2.37 Å [FeS₂Se₄ octahedron, angles 82 to 100°]", "Fe2": "4 S (2 at 2.31 and 2 at 2.32 Å) and 2 Se at 2.32 and 2.34 Å [FeS₄Se₂ octahedron, angles 81 to 99°]", "Fe4 and Fe6": "1 S at 2.23 to 2.26 Å and 5 Se at 2.34 to 2.37 Å [FeSSe₅ octahedron, angles 83 to 98°]", "Fe5": "2 S at 2.28 Å and 4 Se (2 at 2.34 and 2 at 2.35 Å) [FeS₂Se₄ octahedron, angles 83 to 97°]", "Se1, Se2, Se3, Se4, Se5 and Se6": "3 Fe at 2.32 to 2.35 Å and 1 Se at 2.42 to 2.47 Å", "Se7 and Se8": "3 Fe at 2.36 to 2.37 Å and 1 S at 2.47 to 2.48 Å", "S1": "3 Fe (1 at 2.23 and 2 at 2.29 Å) and 1 S at 2.46 Å", "S2": "3 Fe (1 at 2.28 and 2 at 2.31 Å) and 1 S at 2.46 Å", "S3 and S4": "3 Fe at 2.26 to 2.32 Å and 1 Se at 2.47 to 2.48 Å"}, "shortest_distances_of_other_pairs_Å": {"Fe–Fe": 3.52}, "lowest_mixture_of_other_formulas": [{"formula": "Fe4Se5", "space_group": "P4/n", "share_of_atoms": 0.5, "formation_energy_eV_per_atom": -0.429, "structure_is_from": "our own calculations"}, {"formula": "FeS2", "space_group": "Pnnm", "share_of_atoms": 0.333, "formation_energy_eV_per_atom": -0.518, "structure_is_from": "the Materials Project"}, {"formula": "Se", "share_of_atoms": 0.167}], "energy_above_that_mixture_meV_per_atom": 47}, "structure": {"cell": {"a": 7.421, "b": 3.517, "c": 10.815, "beta": 99.01}, "sites": [["Fe", "1a", 0, 0, 0], ["Fe", "1a", 0.3325, 0, 0.6751], ["Fe", "1a", 0.6648, 0, 0.3348], ["Fe", "1b", 0.1686, 0.5, 0.3447], ["Fe", "1b", 0.4979, 0.5, 0.0052], ["Fe", "1b", 0.8373, 0.5, 0.6785], ["Se", "1a", 0.0167, 0, 0.6244], ["Se", "1a", 0.3153, 0, 0.0566], ["Se", "1a", 0.3484, 0, 0.2878], ["Se", "1a", 0.6506, 0, 0.7273], ["Se", "1a", 0.6817, 0, 0.9533], ["Se", "1a", 0.9833, 0, 0.3942], ["Se", "1b", 0.6524, 0.5, 0.4794], ["Se", "1b", 0.9857, 0.5, 0.1448], ["S", "1b", 0.0124, 0.5, 0.8663], ["S", "1b", 0.3218, 0.5, 0.8124], ["S", "1b", 0.3414, 0.5, 0.5367], ["S", "1b", 0.6737, 0.5, 0.1984]], "relaxed_in": "r²SCAN", "before_relaxation": {"source": "a calculated one from the Materials Project", "space_group": "Pm", "cell": {"a": 7.463, "b": 3.529, "c": 10.831, "beta": 99.19}, "sites": [["Fe", "1a", 0, 0, 0], ["Fe", "1a", 0.3322, 0, 0.6747], ["Fe", "1a", 0.6652, 0, 0.3341], ["Fe", "1b", 0.1691, 0.5, 0.3455], ["Fe", "1b", 0.4979, 0.5, 0.0059], ["Fe", "1b", 0.8369, 0.5, 0.6787], ["Se", "1a", 0.0164, 0, 0.6266], ["Se", "1a", 0.3144, 0, 0.0544], ["Se", "1a", 0.3486, 0, 0.2908], ["Se", "1a", 0.6498, 0, 0.7254], ["Se", "1a", 0.6813, 0, 0.9559], ["Se", "1a", 0.9828, 0, 0.3915], ["Se", "1b", 0.6556, 0.5, 0.4787], ["Se", "1b", 0.9886, 0.5, 0.1441], ["S", "1b", 0.0074, 0.5, 0.8677], ["S", "1b", 0.3252, 0.5, 0.8112], ["S", "1b", 0.3365, 0.5, 0.5384], ["S", "1b", 0.6688, 0.5, 0.1997]]}}, "notes_on_the_results": {"notes": ["Through their 2 S, Fe1, Fe3 and Fe5 each share corners with 4 Fe (Fe–S–Fe 100 to 121°). Through its 4 S, Fe2 shares edges with 2 Fe, and corners with 4 Fe (Fe–S–Fe 121 to 122°). Through their 1 S, Fe4 and Fe6 each share corners with 2 Fe (Fe–S–Fe 120 to 122°). That count leaves out Se.", "The formation energy is relative to ferromagnetic bcc Fe, trigonal Se and orthorhombic S₈.", "The FeS₂ in the mixture lies 11 meV per atom below its usual form, which is in space group Pa-3 (COD 7700358).", "No lower state came from starting with parallel or opposed spins.", "The band gap is indirect, from a point near k = (0.42, 0, 0.29) to the zone-boundary point k = (0.5, 0.5, −0.5). The least direct gap lies at a point near k = (0.41, 0, 0.33). Here k is in the reciprocal axes of the conventional cell.", "At its size, the gap in r²SCAN is typically 20 to 40% too narrow, by our tests, and can be under half the real one."]}, "run_times": {"relaxation_and_ground_state": ["The learned potential PET-OMat, first guess at the structure, which DFT may not use (18 atoms): 12 s on 4 vCPUs (AMD EPYC).", "r²SCAN single point, 4 runs (18 atoms): from 19 s (48 k-points, light settings) to 94 s (192 k-points) on 4 vCPUs (Intel Xeon), summing to 3.6 min.", "r²SCAN single point, 7 runs (18 atoms): from 14 s (140 k-points) to 32 s (100 k-points, spin-polarised, light settings) on 16 vCPUs (AMD EPYC), summing to 3.0 min.", "r²SCAN relaxation (18 atoms, 72 k-points, 6 steps): 38 s on 4 vCPUs (AMD EPYC 9R45).", "r²SCAN single point with band energies, 3 runs (18 atoms, 96 k-points): from 14 s (bands at 10 k-points) to 35 s (bands at 161 k-points) on 16 vCPUs (AMD EPYC), summing to 66 s.", "Together these used 83 vCPU-minutes."]}}